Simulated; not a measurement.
{"formula": "Rb2KTl3Cl6", "space_group": "C2/m", "property": "orbital make-up of the electronic states", "method": {"name": "r²SCAN+rVV10, with Löwdin's projections of the states", "program": "our DFT code", "known_error": "In our tests on 61 crystals, our DFT code and VASP agreed within 0.05 eV on a centre and 1 point on a share nine times in ten, but another choice of orbitals often changes a share by 10 to 60% of itself, and typically moves a centre by 0.1 eV, or by 0.3 for an early metal's d and 0.7 for a metal's p."}, "notes": ["Our DFT code projects the states on free atoms' orbitals, made orthogonal by Löwdin's method, and our own script averages over energy, so counts and shares are approximate.", "A shell's centre is the mean energy of the middle 80% of its filled states, over all its element's atoms, and its marks are the means around their 10% and 90% points. Its count includes its share of the bonds, so a formally empty shell has one too.", "Energies are from the valence-band top, and states are counted down to −17 eV. A shell may have gaps between its marks, so its centre is a mean and needn't be a level. Weight in a distant band can pull a mark far out, and the centre too.", "The shares of the highest filled and the lowest empty state are means over any states that are degenerate with them. Those within 0.3 eV can differ, since a flatter band nearby can outweigh that state.", "The rest of the states lies in shells that aren't named, such as most elements' outer s, or in no orbital, as between the atoms. Most metals' empty p shells aren't projected on, so their neighbours' counts and shares take in part of that weight.", "These states are calculated without spin–orbit coupling, which would split Rb 4p and Tl 6p.", "The remaining notes are on the crystal's structure and ground state.", "Without spin–orbit coupling, the gap in r²SCAN+rVV10 of a halide of Tl or Pb is typically about 10% too narrow.", "With spin–orbit coupling a gap in r²SCAN+rVV10 is usually too narrow, so it needn't be nearer the real one than the gap without."], "values": {"filled_shells": {"Rb 4p": {"electrons_per_atom": 6.0, "centre_eV": -9.02, "lower_mark_eV": -9.1, "upper_mark_eV": -9.0}, "K 3p": {"electrons_per_atom": 6.0, "centre_eV": -11.75, "lower_mark_eV": -11.8, "upper_mark_eV": -11.7}, "Tl 6s": {"electrons_per_atom": 1.9, "centre_eV": -2.87, "lower_mark_eV": -4.0, "upper_mark_eV": -0.1}, "Tl 6p": {"electrons_per_atom": 0.7, "centre_eV": null, "lower_mark_eV": null, "upper_mark_eV": -1.4}, "Cl 3p": {"electrons_per_atom": 5.6, "centre_eV": -1.39, "lower_mark_eV": -2.4, "upper_mark_eV": -0.5}}, "shares_within_0.3_eV_of_the_valence_band_top_percent": {"Cl 3p": 67, "Tl 6s": 30, "the rest": 2}, "shares_within_0.3_eV_of_the_conduction_band_bottom_percent": {"Tl 6p": 64, "Cl 3p": 2, "the rest": 33}, "shares_of_the_highest_filled_state_percent": {"Cl 3p": 67, "Tl 6s": 31, "the rest": 2}, "shares_of_the_lowest_empty_state_percent": {"Tl 6p": 62, "the rest": 38}}, "structure": {"cell": {"a": 19.738, "b": 4.522, "c": 9.077, "beta": 103.21}, "sites": [["Rb", "4i", 0.3343, 0, 0.6703], ["K", "2a", 0, 0, 0], ["Tl", "2c", 0, 0, 0.5], ["Tl", "4i", 0.3329, 0, 0.166], ["Cl", "4i", 0.1613, 0, 0.0751], ["Cl", "4i", 0.1654, 0, 0.583], ["Cl", "4i", 0.497, 0, 0.2415]], "relaxed_in": "r²SCAN+rVV10", "starting_structure": "a calculated one from the Alexandria database"}, "ground_state": {"method": "r²SCAN+rVV10", "program": "our DFT code", "energy_above_hull_meV_per_atom": 25, "magnetic_order": "none"}, "notes_on_the_results": {"notes": ["Part of Tl 6p lies far down, among the s bands, which pull its lower mark down to −13.7 eV, and can pull its centre too, which comes out at −3.87 eV, so neither is given as a value.", "The highest energy at which Rb 4p holds most of the states is −8.93 eV, and the next band begins 4.85 eV above that. The highest energy at which K 3p holds most of the states is −11.68 eV, and the next band begins 2.15 eV above that."]}, "run_times": {"this_property": ["Our DFT code, r²SCAN+rVV10 single point with density of states (12 atoms, 108 k-points, 1,183-point k-mesh for the density of states): 1.8 min on 16 vCPUs (Intel Xeon)."]}}